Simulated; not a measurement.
{"formula": "VCoGa", "space_group": "P6_3/mmc", "property": "magnetocrystalline anisotropy and orbital moments", "method": {"name": "r²SCAN with spin–orbit coupling, in the projected form, by second variation, summed by tetrahedra", "program": "dft", "known_error": "On 20 ferromagnetic metals in our tests, given their measured structures and orders, it had the measured easy direction for 16 and the anisotropy constant within a factor of two for 10, but another order can reverse its sign. r²SCAN has no unique form for spins that can tilt. On 60 random magnets with small cells, in the DFT code but with smearing, older PAW data and coarser k-meshes, the spin–orbit part in its multicollinear form, which we trust less, differed from the projected form's by a median of 21%, and had the other sign for 6. In the projected form, second variation came within 10% of self-consistent runs for 56 of the 58 of those that had both."}, "notes": ["In the calculated order, spins are opposed in all of the Co–Co pairs at 3.43 Å and in none at 4.15 Å. The real crystal's pattern can be another.", "The anisotropy is for 0 K, and includes the dipolar energy. We haven't tested the orbital moments against measurements.", "The remaining notes are on the crystal's structure and ground state.", "r²SCAN puts the magnetic metals Cr, Fe and Co too low in energy beside many of their compounds, so one that has been made can seem unstable, most of all where that element is among its competing phases."], "caution": "The crystal's structure or ground state is in some doubt; see the notes after the results.", "values": {"anisotropy_constant_MJ_per_m3": 0.13, "anisotropy_energy_meV_per_magnetic_atom": 0.03, "easy_axis": "c", "direction_is_clear_of_the_k_point_error": true, "orbital_moments_μB": {"spins along c": {"Co": 0.028}, "spins along a": {"Co": 0.037}}}, "structure": {"cell": {"a": 4.148, "c": 4.918}, "sites": [["V", "2a", 0, 0, 0], ["Co", "2c", "1/3", "2/3", 0.25], ["Ga", "2d", "1/3", "2/3", 0.75]], "relaxed_in": "r²SCAN", "starting_structure": "a calculated one from the Alexandria database"}, "ground_state": {"method": "r²SCAN", "program": "dft", "energy_above_hull_meV_per_atom": 113, "magnetic_order": "antiferromagnetic", "kind_of_order_is_decided_in_this_method": false}, "notes_on_the_results": {"notes": ["Spin–orbit coupling is added to the collinear state by second variation. In r²SCAN the spin moments within atomic spheres are Co ±0.67 μB.", "The easy axis is c. Spins at right angles to it, along a, cost 0.0297 meV per magnetic atom more, so K = 0.130 MJ/m³, to within about 0.045 from the k-points and how they are summed.", "In meV per magnetic atom, the energy along a less that along c is made of +0.0245 from spin–orbit coupling in second variation with smearing, +0.0071 from removing the smearing and −0.0019 from the dipolar fields between the atoms (without a sample's shape). Half the change in each element's spin–orbit energy is V +0.0163, Co +0.0175, Ga −0.0104. That splits what two elements cause together equally between them, and would add up to the first part if second order were exact.", "Orbital moments are means over a site's atoms, projected on orthogonalised (Löwdin) atomic orbitals, in second variation, and positive where parallel to the atom's spin.", "The dipolar part is summed over the spin density of the run without spin–orbit coupling. It leaves out each atom's field on itself, taking an atom to be all the points that lie nearest to it. With touching spheres as the atoms, it would be −0.0018 meV per magnetic atom, in place of −0.0019.", "In its projected form, r²SCAN sees the spin density only along the direction that is being tested, so a tilt of the spins away from that direction has no exchange field.", "The finest k-mesh has 5,184 points. The directions' energies are summed on it by tetrahedra, which have no smearing but converge more slowly with the k-mesh. The density, the spin and orbital moments and the elements' shares have a Gaussian smearing of 0.1 eV. The PAW data and the cutoff, of 561 eV, are the defaults of the DFT code.", "The remaining notes are on the crystal's structure and ground state.", "The magnetic order is undecided, since the lowest states are too close to rank with confidence. DFT often gives a metal weak moments that the real one lacks, so this one's may not be real."]}, "run_times": {"this_property": ["r²SCAN single point (6 atoms, 648 k-points, spin-polarised): 24 s on 4 vCPUs (Intel Xeon).", "NumPy and SciPy, dipolar sum over the spin density: 3 s on 4 vCPUs (Intel Xeon).", "r²SCAN single point with force-theorem magnetic anisotropy, continued from the converged state (6 atoms, 648 k-points, 5,184-point k-mesh for the non-self-consistent bands, spin-polarised): 3.2 min on 4 vCPUs (Intel Xeon).", "Together these used 14 vCPU-minutes."]}}